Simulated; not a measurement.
{"formula": "PbSe", "space_group": "Fm-3m", "property": "lattice thermal conductivity", "of": {"temperature_K": 300}, "method": {"name": "the phonons' Boltzmann equation with three-phonon, four-phonon and isotope scattering, and wave-like tunnelling between branches, on forces from r²SCAN+rVV10", "program": "The DFT code, phono3py 4.13 and FourPhonon 1.3, with our own scripts for the force constants", "known_error": "In our tests near 300 K, some in PBEsol, crystals that were too anharmonic for this method or had imaginary modes came out at 0.3 to 4 times the measured value."}, "notes": ["Wavevectors q are in the reciprocal axes of the conventional cell.", "The vibrations are calculated without spin–orbit coupling, which can shift them with such heavy atoms.", "The remaining notes are on the crystal's structure and ground state.", "Without spin–orbit coupling, the gap in r²SCAN+rVV10 of a compound of Pb, Bi or Po can be far wider than the real one, as it is in PbTe and Bi₂Te₃.", "With spin–orbit coupling a gap in r²SCAN+rVV10 is usually too narrow, so it needn't be nearer the real one than the gap without."], "caution": "Some of these results are doubtful; see the notes after them.", "structure": {"cell": {"a": 6.14}, "sites": [["Pb", "4a", 0, 0, 0], ["Se", "4b", 0.5, 0.5, 0.5]], "relaxed_in": "r²SCAN+rVV10", "starting_structure": "a guess, made by putting other elements into a known structure and scaling its cell"}, "values": {"conductivity_W_per_m_K": null}, "measured": ["The measured thermal conductivity of the lattice is about 1.9 W/(m K), at room temperature, by laser flash, on a single crystal (Androulakis et al., arXiv:1108.2109, 2011).", "Defects scatter too, so a real sample's value tends to lie below a perfect crystal's."], "ground_state": {"method": "r²SCAN+rVV10", "program": "dft", "energy_above_hull_meV_per_atom": 0, "magnetic_order": "none"}, "notes_on_the_results": {"notes": ["The conductivity isn't settled, since at 300 K the calculated widths of its phonons are on average 9.2% of their frequencies, and we trust this perturbation theory only up to 8%. The fitted force constants give no imaginary phonon.", "The solution itself came to 1.48 W/(m K), as a mean over directions. That and the figures below may be far off, and count as no values. In our tests, crystals that were too anharmonic mostly came out at 0.4 to 0.9 times their measured conductivities, but CuI at 4 times. The force constants were fitted to the forces in 72 randomly displaced supercells, with Born charges found by perturbation theory with r²SCAN.", "The heat capacity is 1.41 MJ/(m³ K). In displacements as large as classical thermal motion's, the cubic forces are 25% of the harmonic ones. The strongest bonds set that figure, which says little of a loosely held atom. Over all the modes, most of which carry little heat, the phonons' widths are on average 9.2% of their frequencies. Four-phonon collisions make 16% of the scattering of those that carry the heat.", "Half of the heat is carried by phonons below 49 cm⁻¹, and nine tenths below 107, in a spectrum that reaches 153. Half is carried by free paths of over 3.3 nm, in modes that hold 9.4% of the heat capacity. Half is carried by phonons that are faster than 1.8 km/s, and half by those that live longer than 2.1 ps. These medians follow whichever modes still carry the heat, so more scattering can raise them.", "By frequency, in steps of 20 cm⁻¹ from zero, the shares of the heat are 19, 23, 14, 13, 15 and 14%, with 3% above 120. By branch, counted from the lowest at each wavevector, they are 25, 15, 29, 13, 12 and 6%.", "These are the 8 modes with the largest shares of the heat on this mesh of 9,261 wavevectors, each with its number of equivalent wavevectors, its frequency, speed and lifetime, and their joint share: branch 3 at q = (1/21, 1/21, 1/21), ×8, 14 cm⁻¹, 3.0 km/s, 68 ps, 5.1%; branch 2 at q = (1/7, 1/21, 1/21), ×24, 15 cm⁻¹, 2.0 km/s, 19 ps, 1.4%; branch 1 at q = (1/7, 1/21, 1/21), ×24, 14 cm⁻¹, 1.8 km/s, 23 ps, 1.3%; branch 1 at q = (2/21, 2/21, 0), ×12, 10 cm⁻¹, 1.3 km/s, 84 ps, 1.3%; branch 1 at q = (4/21, 2/21, 0), ×24, 15 cm⁻¹, 1.2 km/s, 53 ps, 1.2%; branch 1 at q = (5/21, 1/7, 1/21), ×48, 21 cm⁻¹, 1.6 km/s, 14 ps, 1.1%; branch 3 at q = (2/21, 2/21, 0), ×12, 24 cm⁻¹, 3.2 km/s, 11 ps, 1.1%; branch 1 at q = (2/21, 0, 0), ×6, 7 cm⁻¹, 1.3 km/s, 120 ps, 1.1%. The modes nearest Γ also stand for the longer waves that the mesh misses, so their shares, and those of the lowest frequencies, depend on the mesh. The four-phonon rates are sampled at random, so the lifetime and share of a mode that is scattered mostly that way can be far off.", "It would be 20% higher without four-phonon scattering, the same with one isotope of each element, and 6% lower by relaxation times, which treat every collision as resisting the flow. Tunnelling between modes gives 9% of it, or 0.13 W/(m K), which is left out of the shares of the heat above. Our own correction for the longest sound waves, which phono3py's mesh samples poorly, gives 5% of the conductivity. In grains of 100 nm, whose walls scatter every phonon, it is 1.30 W/(m K), or 88% as much. That includes 0.13 W/(m K) of tunnelling, which was calculated again with the walls' scattering added to the modes' widths. Of the heat in those grains, tunnelling aside, half is carried below 61 cm⁻¹ and nine tenths below 109, and the lowest three branches carry 64%. Tunnelling isn't calculated again for the mean values without four-phonon scattering and with one isotope of each element, but is held at 0.13 W/(m K).", "By the fitted force constants, the lowest optical mode at Γ is 46 cm⁻¹, with 72% of its kinetic energy on Se and 28% on Pb; and the lowest mode of the waves that double the cell, at X, is 35 cm⁻¹, moving the atoms mostly across the wavevector, with 91% of its kinetic energy on Pb. Under 40 cm⁻¹ the fit can be off by tens of cm⁻¹, and can hide a weak instability. A mode can be low because its atoms are heavy, so these shares needn't show which atom is held most loosely.", "At 300 K its phonons are strongly damped. Heat then also shifts their frequencies, which is left out, and can change the value by a third or more.", "A separate calculation of its harmonic spectrum, by frozen waves, found no imaginary mode at its own wavevectors.", "The remaining notes are on the crystal's structure and ground state.", "The crystal's relaxation began in space group R3m with 2 atoms in the primitive cell, and ended within 0.03 Å of the higher symmetry of space group Fm-3m.", "The crystal's strongest bonds, judged by their lengths, formed layers before its relaxation, and now form a three-dimensional network.", "An estimate puts this formula's other structure higher. It rests on a stored DFT result in the DFT code's r²SCAN+rVV10."]}, "run_times": {"this_property": ["Drawing of randomly displaced supercells: 1 s on 4 vCPUs (AMD EPYC).", "r²SCAN+rVV10 single point, 76 runs: from 8 s (18 atoms, 24 k-points) to 26 s (30 atoms, 3×3×3 k-mesh) on 16 vCPUs (AMD EPYC), summing to 20 min.", "r²SCAN DFPT permittivity and Born charges with their ground state (2 atoms, 9×9×9 k-mesh, 12×12×12 non-uniform k-mesh for the field's response in a reduced basis): 2.5 min on 4 vCPUs (AMD EPYC).", "phono3py and FourPhonon, phonon Boltzmann transport with three-phonon scattering and randomly sampled four-phonon processes, after a fit of force constants to given forces (2 atoms, 9,261 three-phonon q-points): 1.7 min on 16 vCPUs (AMD EPYC).", "Together these used 6.0 vCPU-hours."]}}